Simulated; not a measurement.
{"formula": "CdNi2F6", "space_group": "P4_2/mnm", "property": "magnetic ground state among collinear orders", "method": {"name": "r²SCAN+U (U = 2.4 eV on Ni)", "program": "dft", "known_error": "On oxides and halides with a U in our tests, it told rightly whether a magnet has a net moment or is an antiferromagnet in 158 of 184, missed measured ordered moments by 0.3 μB on average, and gave an order to 10 of 11 that really have none. Its competing phases and elements may have used any of our builds. Put on one zero, their energies agreed within 0.13 meV per atom in nine of ten, but about one magnetic run in fifty ended in another state."}, "notes": ["The moments are spins alone, and a site's is that within a sphere whose radius is about 0.4 of its atom's shortest bond.", "In our tests on five chlorides and bromides, the gap in r²SCAN with a U was up to 1.5 eV too narrow. We have tested no fluoride, whose gap may be several eV too narrow."], "caution": "Some of these results are doubtful; see the notes after them.", "structure": {"cell": {"a": 4.822, "c": 9.609}, "sites": [["Cd", "2a", 0, 0, 0], ["Ni", "4e", 0, 0, 0.3323], ["F", "4f", 0.3203, 0.3203, 0], ["F", "8j", 0.2947, 0.2947, 0.3195]], "relaxed_in": "r²SCAN+U (U = 2.4 eV on Ni)", "starting_structure": "a calculated one from the Alexandria database"}, "values": {"magnetic_order": "antiferromagnetic", "kind_of_order_is_decided_in_this_method": true, "net_moment_μB_per_formula_unit": 0.0, "site_moments_μB": {"Ni": [1.75, -1.75]}, "list_of_orders": [{"order": "the ground state's order (spins opposed in all of the Ni–Ni pairs at 3.22 Å and all at 3.76 Å)", "energy_meV_per_magnetic_atom": -23}, {"order": "spins opposed in none of the Ni–Ni pairs at 3.22 Å and all at 3.76 Å", "energy_meV_per_magnetic_atom": -19.6}, {"order": "spins opposed in all of the Ni–Ni pairs at 3.22 Å, half at 3.76 Å and all at 6.40 Å", "energy_meV_per_magnetic_atom": -13.2}, {"order": "spins opposed in all of the Ni–Ni pairs at 3.22 Å, half at 3.76 Å and none at 6.40 Å", "energy_meV_per_magnetic_atom": -13.2}, {"order": "parallel spins", "energy_meV_per_magnetic_atom": 0}]}, "ground_state": {"method": "r²SCAN+U", "program": "dft", "energy_above_hull_meV_per_atom": 31}, "notes_on_the_results": {"notes": ["By their coarse meshes of k-points, the list's energies can be several meV off.", "Spins are opposed in all of the Ni–Ni pairs at 3.22 Å and in all at 3.76 Å. The spins form alternating (001) layers, 1.6 to 3.2 Å apart.", "This is the lowest state found from 15 collinear starts. The list's distances and energies, per Ni, are from rougher runs with fewer k-points, on the structure relaxed from parallel spins. With the two compared states relaxed and with the full k-points, this state lies 23 meV per Ni below parallel spins. The list leaves out further states, from −11.3 up."]}}